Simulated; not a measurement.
{"formula": "Mg2Au5Ge", "space_group": "Cmmm", "property": "plasma frequency and Fermi velocity", "method": {"name": "r²SCAN", "program": "The DFT code and BoltzTraP2 26.3.1", "known_error": "In our tests on 28 metals, its plasma frequencies missed the measured ones by 13% in the median and were mostly too high, most of all in the magnets Fe and FeSn, at 1.7 and 2.6 times the measured."}, "notes": ["BoltzTraP2 interpolated the bands from 1700 irreducible k-points. The sums over the Fermi surface are at 300 K, without spin–orbit coupling. The plasma frequency is Drude's, unscreened. All electrons are taken to have one mean free path λ, which isn't calculated. Correlations that make electrons heavier are left out."], "values": {"plasma_frequency_eV": 6.79, "rms_fermi_velocity_1e5_m_per_s": 11.0, "resistivity_times_mean_free_path_1e-16_ohm_m2": 12.1, "lowest_plasma_frequency_eV": 6.16, "highest_plasma_frequency_eV": 7.16, "resistivity_times_mean_free_path_along_best_axis_1e-16_ohm_m2": 10.8, "resistivity_times_mean_free_path_along_worst_axis_1e-16_ohm_m2": 14.6}, "structure": {"cell": {"a": 7.904, "b": 8.402, "c": 4.203}, "sites": [["Mg", "4i", 0, 0.2646, 0], ["Au", "2c", 0.5, 0, 0.5], ["Au", "4f", 0.25, 0.25, 0.5], ["Au", "4g", 0.2374, 0, 0], ["Ge", "2d", 0, 0, 0.5]], "relaxed_in": "r²SCAN", "starting_structure": "a calculated one from the Alexandria database"}, "ground_state": {"method": "r²SCAN", "program": "dft", "energy_above_hull_meV_per_atom": 93, "magnetic_order": "none"}, "notes_on_the_results": {"notes": ["The plasma frequency is 7.16 eV along a, 6.99 along c and 6.16 along b, with a root mean square of 6.79. On their own k-mesh, these sums have 0.26 states per eV and atom at the Fermi level.", "The resistivity times λ is 10.8 × 10⁻¹⁶ Ω m² along a, 11.5 along c and 14.6 along b, with a harmonic mean of 12.1."]}, "run_times": {"this_property": ["r²SCAN single point with band energies (8 atoms, 300 k-points, bands at 97 k-points): 24 s on 4 vCPUs (AMD EPYC).", "r²SCAN single point with band energies, 7 runs (8 atoms, 300 k-points): from 9 s (bands at 250 k-points) to 16 s (bands at 850 k-points) on 16 vCPUs (AMD EPYC), summing to 87 s.", "BoltzTraP2, band interpolation and Boltzmann transport, 4 runs (8 atoms, 5 bands): from 13 s (97 irreducible k-points) to 26 s (1,700 irreducible k-points) on 4 vCPUs (AMD EPYC), summing to 69 s.", "Together these used 29 vCPU-minutes."]}}